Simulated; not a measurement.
{"formula": "BaZn(BO3)F", "space_group": "P-6", "property": "electronic permittivity and Born charges", "method": {"name": "HSE06 perturbation theory, with the ions held, on the structure from r²SCAN", "program": "dft", "known_error": "In our tests of HSE06 on 19 crystals without moments, the electronic permittivity was typically 2% from the measured one, and at worst 35% too low."}, "notes": ["The indices and the reflectance, at normal incidence, hold well below the gap and above the vibrations, and the polarisability is by Clausius and Mossotti's relation. A single permittivity is a mean over directions, and the single index and the reflectance follow from the mean electronic permittivity. The principal indices are listed lowest first, and the birefringence is their spread.", "Tensors have x along a and y in the plane of a and b, and a Born tensor is that of the atom at its site's listed position, with a row for each direction of the field.", "The structure's stability wasn't tested in HSE06.", "The remaining notes are on the crystal's structure and ground state.", "The gap in r²SCAN is typically 20 to 30% too narrow, by our tests."], "values": {"electronic_permittivity": 2.79, "refractive_index": 1.67, "principal_refractive_indices": [1.64, 1.685, 1.685], "birefringence": 0.045, "reflectance_below_the_gap": 0.063, "electronic_polarisability_Å3_per_formula_unit": 8.5, "electronic_permittivity_tensor": [[2.84, 0, 0], [0, 2.84, 0], [0, 0, 2.69]], "born_charges_e": [{"site": "Ba", "mean": 2.67, "tensor": [[2.44, -0.03, 0], [0.03, 2.44, 0], [0, 0, 3.12]]}, {"site": "Zn", "mean": 2.14, "tensor": [[2.16, 0.07, 0], [-0.07, 2.16, 0], [0, 0, 2.12]]}, {"site": "B", "mean": 2.01, "tensor": [[2.85, -0.2, 0], [0.2, 2.85, 0], [0, 0, 0.31]]}, {"site": "O", "mean": -1.82, "tensor": [[-1.85, -0.37, 0], [-0.49, -2.34, 0], [0, 0, -1.27]]}, {"site": "F", "mean": -1.35, "tensor": [[-1.16, -0.03, 0], [0.03, -1.16, 0], [0, 0, -1.74]]}]}, "structure": {"cell": {"a": 5.062, "c": 4.294}, "sites": [["Ba", "1a", 0, 0, 0], ["Zn", "1d", "1/3", "2/3", 0.5], ["B", "1f", "2/3", "1/3", 0.5], ["O", "3k", 0.3837, 0.074, 0.5], ["F", "1c", "1/3", "2/3", 0]], "relaxed_in": "r²SCAN", "starting_structure": "a measured one from the Crystallography Open Database"}, "ground_state": {"method": "r²SCAN", "program": "dft", "energy_above_hull_meV_per_atom": 8, "magnetic_order": "none"}, "run_times": {"this_property": ["HSE06 single point (7 atoms, 36 k-points): 6 s on 16 vCPUs (AMD EPYC).", "HSE06 DFPT permittivity and Born charges with their ground state (7 atoms, 36 k-points, 4×4×4 k-mesh for the field's response in a reduced basis, 3×3×3 k-mesh for the exact exchange in that response): 3.1 min on 16 vCPUs (AMD EPYC).", "Together these used 51 vCPU-minutes."]}}